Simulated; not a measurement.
{"formula": "SrCaPd2", "space_group": "P4/mmm", "property": "relaxed structure and formation energy", "method": {"name": "r²SCAN", "program": "dft", "known_error": "On alloys and other crystals with few anions or none in our tests, it missed measured formation enthalpies by 0.05 eV per atom and volumes by 1.5% on average. Its competing phases and elements may have used any of our builds. Put on one zero, their energies agreed within 0.13 meV per atom in nine of ten, but about one magnetic run in fifty ended in another state."}, "notes": ["A learned potential took the relaxation's first steps, and DFT finished it. No distortion of lower symmetry was looked for, except any that an order of spins or orbitals brings, so the crystal may be unstable against one.", "The hull is built from a list of measured and predicted phases of these elements, in the same method. Most of those were relaxed by a learned potential and then loosely by DFT, which in a few left the potential's cell as it was.", "In our tests the cohesive energies of 22 transition metals missed by 0.4 eV per atom on average, and a compound carries its elements' errors in proportion.", "The states at the Fermi level are averaged over about 0.1 eV.", "The formation energy is relative to fcc Sr (ferromagnetic in r²SCAN, unlike the real metal; the moments lower that metal by about 8 meV per Sr atom), fcc Ca and fcc Pd (ferromagnetic in r²SCAN, unlike the real metal; the moments lower that metal by about 10 meV per Pd atom)."], "values": {"formation_energy_eV_per_atom": -0.592, "energy_above_hull_meV_per_atom": 49, "cohesive_energy_eV_per_atom": 3.61, "band_gap_eV": 0.0, "states_at_fermi_level_per_eV_per_atom": 0.34, "unenhanced_sommerfeld_coefficient_mJ_per_K2_per_mol_of_atoms": 0.81, "density_g_per_cm3": 6.03, "volume_Å3_per_atom": 23.46, "magnetic_order": "none", "dimensions_of_bonding": 3, "is_polar": false, "nearest_neighbours_Å": {"Ca–Pd": 3.01, "Sr–Pd": 3.25}, "neighbours": {"Sr": "8 Pd at 3.25 Å, 2 Ca at 3.59 Å and 4 Sr at 3.62 Å", "Ca": "8 Pd at 3.01 Å and 2 Sr at 3.59 Å", "Pd": "4 Ca at 3.01 Å, 5 Pd (1 at 3.17 and 4 at 3.62 Å) and 4 Sr at 3.25 Å"}, "shortest_distances_of_other_pairs_Å": {"Ca–Ca": 3.62}, "lowest_mixture_of_other_formulas": [{"formula": "Sr2Ca3Pd4", "space_group": "P2_1/c", "share_of_atoms": 0.675, "formation_energy_eV_per_atom": -0.632, "structure_is_from": "Alexandria"}, {"formula": "Sr2Pd3", "space_group": "Cmce", "share_of_atoms": 0.25, "formation_energy_eV_per_atom": -0.644, "structure_is_from": "OQMD"}, {"formula": "CaPd2", "space_group": "Fd-3m", "share_of_atoms": 0.075, "formation_energy_eV_per_atom": -0.716, "structure_is_from": "the Materials Project"}], "energy_above_that_mixture_meV_per_atom": 49}, "structure": {"cell": {"a": 3.618, "c": 7.17}, "sites": [["Sr", "1a", 0, 0, 0], ["Ca", "1b", 0, 0, 0.5], ["Pd", "2h", 0.5, 0.5, 0.2788]], "relaxed_in": "r²SCAN", "before_relaxation": {"source": "a calculated one from the Alexandria database", "space_group": "P4/mmm", "cell": {"a": 3.642, "c": 7.259}, "sites": [["Sr", "1a", 0, 0, 0], ["Ca", "1b", 0, 0, 0.5], ["Pd", "2h", 0.5, 0.5, 0.2767]]}}, "notes_on_the_results": {"notes": ["Another structure of this formula, one from Alexandria in space group Amm2, lies 33 meV per atom below the crystal. That structure has a formation energy of −0.625 eV per atom and 25.3 Å³ per atom, and is listed with 4 atoms in its primitive cell. On its own mesh of k-points, that structure's gap is zero in r²SCAN.", "No lower state came from starting with parallel spins."]}, "run_times": {"relaxation_and_ground_state": ["The learned potential PET-MAD, first guess at the structure, which DFT may not use (4 atoms): 10 s on 4 vCPUs (Intel Xeon).", "r²SCAN single point, 4 runs (4 atoms): from 7 s to 9 s (both of those: 384 k-points, spin-polarised, light settings) on 4 vCPUs (Intel Xeon), summing to 33 s.", "r²SCAN relaxation (4 atoms, 400 k-points, 7 steps): 14 s on 4 vCPUs (AMD EPYC).", "r²SCAN relaxation (4 atoms, 2,250 k-points, 5 steps): 14 s on 16 vCPUs (Intel Xeon).", "r²SCAN single point with band energies (4 atoms, 486 k-points, bands at 234 k-points): 20 s on 4 vCPUs (Intel Xeon).", "Together these used 8.9 vCPU-minutes."]}}